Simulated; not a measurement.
{"material": "amorphous SiO₂/largely crystalline HfO₂ with an oxide layer of 75% Dy and 25% Ce", "family": "dipole layers between amorphous silica and largely crystalline hafnia", "design": {"dopant": "Ce", "codopant": "Dy", "share": 75}, "added_cations_1e14_per_cm2": {"Ce": 1.81, "Dy": 5.44}, "method": "Learned potentials made this structure. NEP89 quenched the two films, and PET-MAD relaxed them, and then, with every mass set to 25 u, melted the middle of the stack at 5000 K, held it at 3200 K for 4.5 ps, cooled it to 1400 K in 9 ps and then to 100 K, and relaxed it. r²SCAN in our DFT code at 500 eV (PAW, Γ point, dipole correction) then relaxed it for up to 12 steps, towards 0.12 eV/Å. Atoms tagged 0 stayed where the potentials put them, and those tagged 2 moved as one body. The undoped stacks' and crystalline oxides' values were calculated beforehand in our DFT code, with the same PAW files. A threshold shift is the vacuum step of a blank, which is the same stack with a layer of HfO₂, less this stack's. The learned potential is poor for open 4f shells, so it melted Y in place of Dy, and only the DFT relaxation tells the two apart. There Dy is trivalent, with its 4f electrons held in the core, so their levels are left out of the gap.", "check_against_measurements": "This method missed its check: for six elements, differences between mean shifts were 0.32 V off, where 0.25 was allowed and predicting no change gives 0.44. That supports a large change's direction, and not its size. The other quantities are unchecked. No measured shift was compared for Ce. Measured with Dy alone, in other stacks: about −0.25 V from a 1 nm cap, of which an unknown share reached the interface (Van Elshocht et al., Journal of Vacuum Science and Technology B 27, 209, 2009).", "limits": "There is no silicon channel, gate metal or fixed charge, and the layer was put at the interface by hand. The potentials have no explicit long-range electrostatics. PET-MAD's energies favour large dipoles more than r²SCAN's do, so it probably exaggerates differences between layers. The slab's free faces can set its gap. The melt's height is fixed by an assumed volume for each oxide, which the added thickness mostly repeats.", "note": "This is one small glass. Its step scatters from glass to glass by 0.6 to 1.2 V, depending on the layer, so only the mean of many is a prediction. A state's shares are as our DFT code divides it among the atoms, and another division would give other shares.", "caution": "Some of these results are doubtful; see the notes after them.", "zero_of_the_shifts": "The blank only adds HfO₂ to HfO₂, which should shift nothing, yet its vacuum step lies 0.26 ± 0.05 V from that of the stack with no layer, for an unknown cause. So the zero of these shifts is unsure by about that much, and those from the blank were mostly more negative than the measured ones.", "threshold_shift_of_all_cells_V": {"mean": -0.515, "standard_error": 0.065, "cells": 123, "mean_from_the_stack_with_no_layer": -0.246}, "r2SCAN": {"vacuum_step_hafnia_less_silica_eV": -1.611, "slab_gap_eV": 1.363, "highest_filled_state_shares": {"Si": 0.02, "O": 0.95, "Hf": 0.0, "Dy": 0.03, "Ce": 0.0}, "lowest_empty_state_shares": {"Si": 0.0, "O": 0.04, "Hf": 0.0, "Dy": 0.0, "Ce": 0.95}, "threshold_shift_V": 0.102, "largest_force_left_eV_per_angstrom": 0.099, "dopants": {"Ce": {"effective_coordination_number": 6.22, "oxygen_bond_angstrom": 2.305, "share_of_its_oxygens_on_Si": 0.33, "share_of_its_oxygens_on_Hf": 0.58}, "Dy": {"effective_coordination_number": 4.91, "oxygen_bond_angstrom": 2.243, "share_of_its_oxygens_on_Si": 0.55, "share_of_its_oxygens_on_Hf": 0.36}}, "Si_O_Si_bridges": 42, "oxygens_on_one_Si": 12, "O_O_bonds": 0}, "structure_from_the_learned_potentials": {"cell_angstrom": [10.5, 10.5, 29.0], "elements": "Si O O O O O O Si O Si O O Si O Si Si O O O O O O O Si O Si Si Si O Si O O Si O Si O O O Si Si O O O O O O Si Si O O O O O O Si Si O O O O O Si Si O O O O Si O Si O Si O Hf Hf O Hf Hf Hf O O Hf Hf O O Hf Hf O Hf O O O O O O O Hf O Hf Hf O O O Hf O O O O O O Hf O O Hf O O O Hf O O O Hf O O O Hf O Hf O O O O O O O Hf Hf O Hf Hf O O O O Dy O O O O Dy O Ce O Dy O Ce O O Dy Dy O O Dy O O", "tags": "000101010101000101100110101010011100000101101001111000110010110010111110122221212221221211212122211112212211221111111222222112211121212112212111111111111111111111111", "positions_angstrom": [[4.192, 7.309, 6.519], [10.113, 2.678, 7.195], [5.676, 0.878, 5.397], [4.461, 4.98, 12.241], [7.445, 2.252, 6.902], [7.595, 0.957, 13.619], [2.158, 2.069, 6.673], [5.189, 8.372, 12.392], [2.629, 6.923, 6.291], [4.131, 1.55, 13.594], [1.363, 6.406, 8.619], [2.356, 5.654, 10.838], [7.486, 5.762, 8.853], [6.693, 7.176, 8.74], [5.198, 10.013, 6.216], [8.433, 0.311, 10.02], [8.448, 8.192, 6.652], [7.761, 4.992, 10.211], [9.01, 7.661, 13.022], [10.499, 6.681, 6.252], [5.989, 3.708, 5.529], [3.612, 3.324, 10.454], [0.73, 6.275, 13.726], [3.377, 1.341, 7.469], [3.549, 5.556, 14.688], [1.363, 6.176, 6.991], [10.393, 1.713, 11.519], [5.959, 2.256, 6.279], [3.667, 8.185, 12.911], [1.162, 3.162, 7.355], [6.44, 9.789, 7.237], [0.486, 7.419, 11.234], [1.694, 6.982, 10.128], [9.789, 0.285, 10.953], [8.837, 1.728, 7.499], [5.156, 6.067, 6.159], [8.263, 9.516, 9.055], [6.666, 4.734, 7.899], [5.213, 7.354, 9.357], [8.599, 4.236, 11.38], [4.788, 8.552, 5.612], [7.54, 3.643, 12.364], [4.753, 5.809, 9.798], [4.737, 2.256, 7.379], [7.156, 0.551, 10.957], [1.644, 3.34, 8.91], [6.424, 5.077, 6.305], [6.525, 0.729, 12.434], [5.358, 1.865, 12.534], [3.324, 3.057, 13.751], [9.676, 3.036, 10.988], [8.926, 6.031, 8.169], [8.643, 1.626, 9.107], [3.774, 10.405, 6.885], [4.208, 4.455, 13.727], [7.753, 7.83, 14.042], [4.245, 7.67, 8.116], [7.83, 5.786, 5.804], [5.329, 8.181, 10.758], [1.404, 4.589, 6.668], [7.734, 6.678, 15.188], [10.245, 6.683, 12.511], [8.938, 6.659, 6.659], [8.978, 0.225, 6.887], [10.453, 1.547, 13.124], [2.813, 1.052, 8.966], [2.522, 8.335, 10.173], [2.432, 2.361, 9.896], [1.464, 1.724, 11.037], [3.804, 4.935, 10.771], [5.701, 9.866, 12.742], [8.029, 9.513, 7.445], [4.38, 7.657, 16.133], [9.475, 1.165, 23.177], [4.227, 8.998, 22.076], [0.728, 7.559, 23.6], [5.976, 1.163, 23.177], [0.947, 2.74, 17.613], [9.475, 6.414, 23.176], [4.289, 9.285, 19.799], [2.477, 7.881, 21.783], [7.725, 9.001, 22.079], [2.476, 6.411, 23.173], [0.585, 7.485, 16.197], [0.723, 5.118, 23.542], [0.726, 3.747, 22.074], [9.49, 5.162, 19.48], [7.721, 5.121, 23.549], [2.444, 0.14, 19.374], [0.752, 9.298, 19.935], [7.727, 2.313, 23.603], [7.676, 9.273, 19.977], [5.976, 2.633, 21.788], [5.674, 4.155, 17.871], [7.727, 7.562, 23.603], [4.225, 7.559, 23.602], [7.724, 3.751, 22.077], [9.56, 4.027, 14.39], [7.775, 7.939, 18.436], [6.006, 0.184, 19.418], [7.889, 1.244, 19.194], [2.476, 2.631, 21.782], [4.224, 2.31, 23.601], [4.126, 7.95, 18.156], [7.721, 10.372, 23.552], [9.464, 10.412, 21.592], [6.098, 6.804, 17.928], [2.489, 6.745, 17.942], [0.728, 2.309, 23.601], [2.471, 10.407, 21.591], [2.424, 5.371, 19.477], [7.638, 3.984, 19.789], [9.616, 5.35, 11.922], [4.194, 2.714, 18.418], [0.967, 4.287, 16.165], [5.804, 1.557, 17.8], [0.524, 1.248, 19.075], [0.726, 8.997, 22.075], [9.475, 7.886, 21.788], [5.971, 10.41, 21.591], [0.723, 10.368, 23.544], [4.226, 3.748, 22.074], [2.472, 5.157, 21.59], [7.727, 6.534, 19.858], [4.244, 6.517, 19.657], [5.976, 6.411, 23.176], [5.97, 5.16, 21.59], [5.969, 5.399, 19.53], [2.603, 3.971, 18.038], [0.636, 6.493, 19.606], [4.226, 10.368, 23.547], [9.539, 3.672, 17.969], [5.977, 7.884, 21.788], [4.26, 4.003, 20.01], [9.464, 5.161, 21.59], [7.543, 2.925, 17.78], [9.492, 0.064, 19.505], [9.476, 2.635, 21.788], [2.476, 1.162, 23.174], [0.74, 7.912, 18.138], [4.226, 5.117, 23.546], [9.278, 6.56, 17.892], [6.192, 9.371, 17.826], [0.738, 4.013, 19.937], [2.04, 9.524, 11.985], [4.243, 1.268, 19.824], [5.613, 4.156, 14.478], [7.962, 1.654, 16.232], [7.6, 4.388, 16.301], [2.323, 7.482, 14.788], [0.991, 9.22, 13.875], [9.745, 5.534, 15.849], [9.432, 9.199, 17.994], [7.584, 3.09, 14.382], [6.307, 7.523, 13.279], [5.715, 5.849, 15.917], [3.02, 0.603, 13.01], [2.428, 9.23, 17.935], [1.023, 3.113, 14.351], [9.966, 10.497, 14.674], [2.673, 1.495, 17.83], [7.963, 9.207, 14.884], [6.441, 0.153, 15.882], [0.549, 1.638, 15.899], [4.812, 1.19, 15.005]]}, "structure_after_r2SCAN": {"cell_angstrom": [10.5, 10.5, 29.0], "elements": "Si O O O O O O Si O Si O O Si O Si Si O O O O O O O Si O Si Si Si O Si O O Si O Si O O O Si Si O O O O O O Si Si O O O O O O Si Si O O O O O Si Si O O O O Si O Si O Si O Hf Hf O Hf Hf Hf O O Hf Hf O O Hf Hf O Hf O O O O O O O Hf O Hf Hf O O O Hf O O O O O O Hf O O Hf O O O Hf O O O Hf O O O Hf O Hf O O O O O O O Hf Hf O Hf Hf O O O O Dy O O O O Dy O Ce O Dy O Ce O O Dy Dy O O Dy O O", "tags": "000101010101000101100110101010011100000101101001111000110010110010111110122221212221221211212122211112212211221111111222222112211121212112212111111111111111111111111", "positions_angstrom": [[4.192, 7.309, 6.519], [10.113, 2.678, 7.195], [5.676, 0.878, 5.397], [4.51, 4.953, 12.22], [7.445, 2.252, 6.902], [7.603, 0.887, 13.631], [2.158, 2.069, 6.673], [5.244, 8.318, 12.395], [2.629, 6.923, 6.291], [4.177, 1.502, 13.61], [1.363, 6.406, 8.619], [2.38, 5.616, 10.833], [7.486, 5.762, 8.853], [6.693, 7.176, 8.74], [5.198, 10.013, 6.216], [8.457, 0.305, 10.011], [8.448, 8.192, 6.652], [7.786, 4.974, 10.2], [9.091, 7.6, 13.047], [10.499, 6.681, 6.252], [5.989, 3.708, 5.529], [3.641, 3.309, 10.43], [0.804, 6.208, 13.709], [3.377, 1.341, 7.469], [3.671, 5.498, 14.685], [1.363, 6.176, 6.991], [10.427, 1.663, 11.52], [5.959, 2.256, 6.279], [3.723, 8.137, 12.923], [1.162, 3.162, 7.355], [6.44, 9.789, 7.237], [0.53, 7.383, 11.238], [1.729, 6.952, 10.127], [9.835, 0.256, 10.903], [8.837, 1.728, 7.499], [5.156, 6.067, 6.159], [8.263, 9.516, 9.055], [6.666, 4.734, 7.899], [5.213, 7.354, 9.357], [8.626, 4.202, 11.358], [4.788, 8.552, 5.612], [7.573, 3.59, 12.336], [4.763, 5.803, 9.783], [4.737, 2.256, 7.379], [7.196, 0.52, 10.97], [1.644, 3.34, 8.91], [6.424, 5.077, 6.305], [6.548, 0.673, 12.433], [5.369, 1.794, 12.511], [3.408, 3.024, 13.746], [9.714, 2.996, 11.01], [8.926, 6.031, 8.169], [8.643, 1.626, 9.107], [3.774, 10.405, 6.885], [4.31, 4.406, 13.705], [7.817, 7.752, 14.041], [4.245, 7.67, 8.116], [7.83, 5.786, 5.804], [5.356, 8.163, 10.765], [1.404, 4.589, 6.668], [7.817, 6.587, 15.179], [10.311, 6.625, 12.502], [8.938, 6.659, 6.659], [8.978, 0.225, 6.887], [10.464, 1.407, 13.12], [2.813, 1.052, 8.966], [2.576, 8.291, 10.206], [2.442, 2.361, 9.894], [1.503, 1.732, 11.064], [3.835, 4.911, 10.756], [5.729, 9.814, 12.757], [8.029, 9.513, 7.445], [4.521, 7.546, 16.117], [9.623, 1.001, 23.132], [4.375, 8.834, 22.031], [0.876, 7.396, 23.556], [6.124, 0.999, 23.133], [1.082, 2.607, 17.594], [9.623, 6.25, 23.131], [4.445, 9.129, 19.755], [2.625, 7.718, 21.739], [7.873, 8.837, 22.035], [2.624, 6.247, 23.128], [0.715, 7.347, 16.182], [0.87, 4.955, 23.498], [0.874, 3.584, 22.03], [9.633, 5.008, 19.436], [7.869, 4.957, 23.505], [2.574, -0.007, 19.334], [0.892, 9.136, 19.892], [7.875, 2.15, 23.558], [7.827, 9.116, 19.932], [6.124, 2.47, 21.743], [5.8, 4.026, 17.809], [7.875, 7.399, 23.559], [4.373, 7.396, 23.557], [7.872, 3.587, 22.033], [9.696, 3.894, 14.326], [7.922, 7.793, 18.392], [6.156, 0.034, 19.374], [8.041, 1.096, 19.145], [2.624, 2.467, 21.738], [4.372, 2.146, 23.557], [4.264, 7.806, 18.136], [7.869, 10.208, 23.507], [9.612, 10.248, 21.548], [6.231, 6.672, 17.918], [2.628, 6.6, 17.924], [0.876, 2.146, 23.556], [2.619, 10.243, 21.546], [2.572, 5.217, 19.44], [7.766, 3.832, 19.74], [9.63, 5.322, 11.906], [4.331, 2.557, 18.376], [1.082, 4.125, 16.12], [5.956, 1.416, 17.769], [0.668, 1.09, 19.05], [0.874, 8.834, 22.03], [9.622, 7.722, 21.743], [6.119, 10.247, 21.547], [0.87, 10.205, 23.5], [4.374, 3.585, 22.03], [2.62, 4.993, 21.546], [7.876, 6.386, 19.818], [4.389, 6.362, 19.624], [6.124, 6.248, 23.132], [6.118, 4.996, 21.545], [6.113, 5.248, 19.493], [2.75, 3.831, 17.995], [0.775, 6.331, 19.576], [4.374, 10.205, 23.503], [9.672, 3.508, 17.943], [6.125, 7.721, 21.744], [4.414, 3.845, 19.964], [9.611, 4.997, 21.546], [7.691, 2.785, 17.736], [9.634, -0.087, 19.464], [9.623, 2.472, 21.743], [2.624, 0.998, 23.13], [0.88, 7.761, 18.124], [4.373, 4.954, 23.502], [9.425, 6.401, 17.855], [6.353, 9.245, 17.777], [0.885, 3.849, 19.88], [2.093, 9.47, 12.02], [4.381, 1.111, 19.78], [5.729, 4.081, 14.423], [8.096, 1.527, 16.191], [7.75, 4.277, 16.264], [2.43, 7.396, 14.773], [1.067, 9.117, 13.895], [9.88, 5.428, 15.78], [9.578, 9.057, 17.944], [7.705, 3.005, 14.34], [6.384, 7.47, 13.256], [5.84, 5.712, 15.927], [3.012, 0.587, 13.07], [2.566, 9.091, 17.894], [1.133, 2.923, 14.333], [10.032, 10.382, 14.697], [2.8, 1.349, 17.799], [8.019, 9.126, 14.881], [6.525, 0.075, 15.852], [0.655, 1.479, 15.893], [4.865, 1.132, 15.013]]}, "notes_on_the_results": {"known_limit": "Where our DFT code holds a lanthanide's 4f shell in the core, it uses pslibrary's PAW files with an added f projector. That projector was set by agreement with VASP, so a repeat in VASP isn't wholly independent. "}, "run_times": ["melt and quench of 2 cells with the learned potential PET-MAD, 64 runs (165 atoms): 2,135 to 6,013 s each on 4 vCPUs (AMD EPYC, Intel Xeon).", "r²SCAN relaxation in our DFT code, 128 runs (165 atoms): 300 to 4,334 s each on 16 vCPUs (AMD EPYC, Intel Xeon).", "HSE06 single point in our DFT code, 4 runs (165 atoms): 596 to 1,143 s each on 16 vCPUs (AMD EPYC, Intel Xeon)."]}